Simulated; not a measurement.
{"formula": "AgMg5S6", "space_group": "C2/m", "property": "optical response and colour of a metal", "method": {"name": "r²SCAN", "program": "dft", "known_error": "In our tests on 21 metals, its reflectance near 633 nm missed the measured one by 4 percentage points in the median, but by 19 to 28 in copper, TiN and AuAl₂, and in an earlier test by 38 in VN."}, "notes": ["The spectrum is that of independent particles, without local fields or spin–orbit coupling. The free electrons' damping isn't calculated, but taken as 0.1 eV. The transitions between bands are smeared by 0.1 eV, and their lifetimes, which would smooth peaks and dips, are left out.", "A reflectance is a flat surface's at normal incidence, and the colour is that of its mirror reflection in daylight. They and ε are means over polarisations. The film is free-standing and has that mean ε, and the sunlight is AM1.5G. The sphere is far smaller than the wavelength, and a value for a range is a mean over photon energy. The dip is the lowest clear local minimum from 390 to 750 nm, and its place is only rough.", "The lowest plasmon is taken as the first energy at which ε₁ rises through zero with an ε₂ under 2, or under 5 if that zero is sharp. The strongest peak of energy loss can lie far higher. Over 8 eV ε₁ often grazes zero, so the plasmon can be many eV wide, and another zero could have counted. Its energy hasn't been tested against measurement."], "structure": {"cell": {"a": 6.472, "b": 11.02, "c": 6.476, "beta": 111.34}, "sites": [["Ag", "2a", 0, 0, 0], ["Mg", "2d", 0, 0.5, 0.5], ["Mg", "4g", 0, 0.3351, 0], ["Mg", "4h", 0, 0.1605, 0.5], ["S", "4i", 0.2663, 0, 0.7378], ["S", "8j", 0.2452, 0.1685, 0.2496]], "relaxed_in": "r²SCAN", "starting_structure": "a calculated one from the Alexandria database"}, "values": {"unscreened_plasma_energy_of_free_electrons_eV": 1.65, "least_unscreened_plasma_energy_over_polarisations_eV": 0.73, "polarisation_of_plasmon_and_onset": "in the direction in which the crystal conducts best", "lowest_plasmon_eV": 18.17, "interband_onset_eV": null, "reflectance_percent": {"450 nm": 12, "550 nm": 11, "633 nm": 14, "650 nm": 15}, "permittivity_at_633_nm": {"ε1": 2.7, "ε2": 1.7}, "dip_in_reflectance": {"wavelength_nm": 570, "reflectance_percent": 10}, "interband_ε2": {"0.5 eV": 14, "0.75 eV": 3.4, "1 eV": 2.9, "1.25 eV": 5.6, "1.5 eV": 4.0, "2 eV": 1.6, "3 eV": 0.19, "5 eV": 1.8}, "colour_CIELAB": {"L*": 40, "a*": 6, "b*": -3, "C*": 6}, "sunlight_absorbed_by_an_opaque_piece_percent": 80, "daylight_through_a_10_nm_film_percent": 88, "width_of_hyperbolic_range_eV": 0.26, "absorption_of_a_small_sphere_in_water_um2_per_um3": {"400 to 700 nm": 5.4, "700 to 1350 nm": 9.9}, "mean_interband_ε2_from_800_to_2500_nm": 4.8}, "ground_state": {"method": "r²SCAN", "program": "dft", "energy_above_hull_meV_per_atom": 71, "magnetic_order": "none"}, "notes_on_the_results": {"notes": ["The free electrons' plasma energy is 1.65 eV (2.3 at 51° from c, 1.5 along b and 0.7 at 29° from a). The plasmon is given for light polarised in the direction in which the crystal conducts best. That polarisation's ε₁ first rises through zero at 1.00 eV, but with an ε₂ of 4.4 that is too damped to count as a plasmon. With such a loss a zero counts only if its width is under a fifth of its energy, and this one's width is 0.56 eV. The lowest zero that is sharp, or has little loss, is the plasmon at 18.17 eV.", "Up to 8 eV, the mean ε₂ of the transitions between bands has local peaks of 17 at 0.4 eV, 6.8 at 1.4 eV and 11 at 6.4 eV. For light polarised in the direction in which the crystal conducts best, the ε₂ of the transitions between bands is already over 1 at 0.3 eV, the lowest energy that is looked at, so no onset is given. But it falls under 1 higher up. Counting only energies below 5 eV, it stays there longest from 2.48 eV, and that stretch ends at 4.85 eV. A clear window, in which it stays under 1 just above the plasmon, is looked for only where the plasmon lies under 5 eV.", "At 633 nm, depending on the polarisation, the reflectance runs from 12 to 15%, a contrast of 3 points.", "Between 0.5 and 5 eV, a small sphere of it in water absorbs with its most prominent peak at 1.52 eV, where its cross-section for each volume is 16 μm² per μm³ and ε is −1.0 + 4.4i for the polarisation that absorbs most. The sphere's plasmon needs ε₁ near −3.5 and a small ε₂.", "From 0.56 eV to 0.82 eV the crystal is hyperbolic: ε₁ is negative for one polarisation and positive for another, and in both larger in size than ε₂. The loss matters least at 0.68 eV, where ε is −12 + 7.9i at 53° from c and 4.2 + 1.0i at 32° from a. Its lower end is set by the negative ε₁, and just beyond it ε is −21 + 21i at 53° from c. Its upper end is set by the negative ε₁, and just beyond it ε is −4.3 + 4.5i at 51° from c.", "The remaining notes are on the crystal's structure and ground state.", "The ground state's Fermi level lies about 0.6 eV below a gap of about 2.3 eV, with 1 hole between them for every 12 atoms."]}, "run_times": {"this_property": ["r²SCAN single point with independent-particle optics (12 atoms, 256 k-points, 128-point k-mesh for the optics, 117 bands, k·p interpolation between the k-points): 34 s on 16 vCPUs (AMD EPYC)."]}}